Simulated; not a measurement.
{"formula": "YCoGa2", "space_group": "Cmmm", "property": "Bader charges", "method": {"name": "r²SCAN, with Bader's analysis of the density", "program": "our DFT code", "known_error": "In our tests on over 100 crystals, our DFT code's and VASP's mean charges of an element differed by 0.01 e in the median, and by about 0.3 e at most, in perchlorates, where our DFT code's match a calculation with all the electrons."}, "notes": ["Sites are numbered by element in the order of the structure's list, and are given only where an element's atoms differ by 0.05 e or more.", "A Bader charge is not an oxidation state: in a salt it's usually smaller, and in an alloy it also counts how the atoms share the space.", "Our own script averages the atoms' charges, and gives any maximum of the density on a bond between two like atoms of a non-metal or metalloid to those atoms.", "Electrons between the atoms, as in an electride, count as an atom's unless the density has a maximum there.", "The remaining notes are on the crystal's structure and ground state.", "r²SCAN puts the magnetic metals Cr, Fe and Co too low in energy beside many of their compounds, so one that has been made can seem unstable, most of all where that element is among its competing phases.", "r²SCAN can give a metal moments that are too large, or that the real one lacks, and can choose the wrong order."], "structure": {"cell": {"a": 4.06, "b": 17.631, "c": 4.006}, "sites": [["Y", "4i", 0, 0.3549, 0], ["Co", "4j", 0, 0.0736, 0.5], ["Ga", "2a", 0, 0, 0], ["Ga", "2c", 0.5, 0, 0.5], ["Ga", "4j", 0, 0.2087, 0.5]], "relaxed_in": "r²SCAN", "starting_structure": "a calculated one, made by putting other elements into a structure from the Materials Project or the Crystallography Open Database and relaxing it with the learned potential PET-OMat"}, "values": {"mean_charges_e": {"Y": 1.71, "Co": -0.68, "Ga": -0.51}, "charges_of_unlike_sites_e": {"Ga1": -0.17, "Ga2": -0.18, "Ga3": -0.85}, "mean_basin_volumes_Å3": {"Y": 16.0, "Co": 16.2, "Ga": 19.8}}, "ground_state": {"method": "r²SCAN", "program": "our DFT code", "energy_above_hull_meV_per_atom": 35, "magnetic_order": "antiferromagnetic"}, "run_times": {"this_property": ["Our DFT code, r²SCAN single point with Bader charges (16 atoms, 288 k-points, spin-polarised): 50 s on 16 vCPUs (AMD EPYC)."]}}